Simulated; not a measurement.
{"formula": "Pd2ZrIn", "space_group": "Fm-3m", "property": "relaxed structure and ground state", "method": {"name": "vdW-DF3-opt2", "program": "VASP 6.6.1", "in_general": "The crystal is relaxed with density functional theory in VASP, a plane-wave PAW code, using vdW-DF3-opt2, a nonlocal van der Waals functional, with spin. DFT starts from a learned potential's guess (PET-MAD or PET-OMat) where that lies near the starting structure, and from the starting structure too where the guess goes far. A few collinear magnetic orders are tried wherever a moment survives, and the relaxation keeps the starting symmetry unless such an order lowers it. All this is at 0 K, for perfectly ordered crystals, without zero-point energy, spin–orbit coupling or a Hubbard U. VASP gives the energies, forces and stresses, and our own optimiser moves the atoms and the cell, with the stress corrected for the finite cutoff."}, "values": {"volume_Å3_per_atom": 17.75, "density_g_per_cm3": 9.8, "formation_energy_eV_per_atom": -0.718, "band_gap_eV": 0.0, "magnetic_order": "none"}, "structure": {"cell": {"a": 6.573}, "sites": [["Pd", "8c", 0.25, 0.25, 0.25], ["Zr", "4a", 0, 0, 0], ["In", "4b", 0.5, 0.5, 0.5]], "relaxed_in": "vdW-DF3-opt2", "starting_structure": "a calculated one from the Materials Cloud three-dimensional crystals database, as copied in the data set Massive Atomic Diversity", "before_relaxation": {"space_group": "Fm-3m", "cell": {"a": 6.531}, "sites": [["Pd", "8c", 0.25, 0.25, 0.25], ["Zr", "4a", 0, 0, 0], ["In", "4b", 0.5, 0.5, 0.5]]}}, "notes_on_the_results": {"notes": ["Relaxed Pd₂ZrIn: space group Fm-3m, 4 atoms in the primitive cell, 17.75 Å³ per atom, 9.80 g/cm³", "Neighbours: Pd has 4 Zr at 2.85 Å, 4 In at 2.85 Å and 6 Pd at 3.29 Å. Zr has 8 Pd at 2.85 Å and 6 In at 3.29 Å. In has 8 Pd at 2.85 Å and 6 Zr at 3.29 Å.", "Formation energy: −0.718 eV per atom, from fcc Pd (space group Fm-3m, ferromagnetic in vdW-DF3-opt2, unlike the real metal), hcp Zr (space group P6_3/mmc) and tetragonal In (space group I4/mmm).", "Magnetism: no moments. No lower state came from starting with parallel spins.", "Band gap (vdW-DF3-opt2): none, so it is a metal. The density of states at the Fermi level, averaged over about 0.1 eV, is 0.70 per eV per atom."]}, "run_times": {"this_calculation": ["VASP, vdW-DF3-opt2 single point, 3 runs (4 atoms, light settings): from 21 s (7×7×7 k-mesh) to 44 s (7×7×7 k-mesh, spin-polarised) on 16 vCPUs, summing to 87 s.", "The learned potential PET-OMat, finite-difference Hessian to precondition DFT's relaxation, 2 runs (4 atoms): 9 to 10 s each on 4 vCPUs (Intel Xeon).", "VASP, vdW-DF3-opt2 relaxation, 2 runs (4 atoms): 46 s (7×7×7 k-mesh, 2 steps) and 2.5 min (12×12×12 k-mesh, 3 steps) on 16 vCPUs (Intel Xeon).", "VASP, vdW-DF3-opt2 single point with band energies (4 atoms, 9×9×9 k-mesh, bands at 72 k-points): 49 s on 16 vCPUs (AMD EPYC).", "Together these used 91 vCPU-minutes."]}}